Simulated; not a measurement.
{"formula": "Cs2AgPuI6", "space_group": "C2/m", "property": "band gap", "method": {"name": "HSE06, without phonons or spin–orbit coupling", "program": "dft", "known_error": "We have no test on such magnets, and in our tests on four magnetic dioxides of actinides HSE06 missed the measured gap by 0.3 eV on average."}, "notes": ["The least direct gap is taken within one spin.", "Spin–orbit coupling, which is left out, splits a partly filled f shell, and may change this gap markedly.", "Coordinates of k are in the reciprocal axes of the conventional cell.", "The remaining notes are on the crystal's structure and ground state.", "A partly filled 5f shell has several states in r²SCAN, and a calculation can end in one that is up to 0.1 eV per atom above the lowest, with another gap and another ranking of the magnetic orders. An order of the 5f electrons can distort a crystal far more here than it really does: in our tests it strained a cubic one by 3.5%.", "r²SCAN puts the filled 5f levels of plutonium too high and the empty ones too low, so the real gap may be much wider than r²SCAN's, as it was by 1.5 to 2 eV in our tests of three dioxides.", "r²SCAN+rVV10 can choose the wrong magnetic order, or give one to a crystal that really has none."], "caution": "The crystal's structure or ground state is in some doubt; see the notes after the results.", "structure": {"cell": {"a": 14.445, "b": 8.383, "c": 7.047, "beta": 91.87}, "sites": [["Cs", "4i", 0.3346, 0, 0.2521], ["Ag", "2a", 0, 0, 0], ["Pu", "2c", 0, 0, 0.5], ["I", "4i", 0.1722, 0, 0.7706], ["I", "8j", 0.0869, 0.2593, 0.254]], "relaxed_in": "r²SCAN+rVV10", "starting_structure": "a calculated one from the Alexandria database"}, "values": {"band_gap_eV": 2.64, "gap_type": "indirect, but nearly direct", "valence_top_at": "zone-boundary point k = (0.5, 0.5, −0.5)", "conduction_bottom_at": "zone-boundary point k = (0.5, 0.5, 0)", "least_direct_gap_eV": 2.65, "least_direct_gap_at": "zone-boundary point k = (0.5, 0.5, −0.5)", "band_gap_with_spin_orbit_eV": null}, "ground_state": {"method": "r²SCAN+rVV10", "program": "dft", "energy_above_hull_meV_per_atom": 0, "band_gap_eV": 1.02, "band_gap_with_spin_orbit_eV": 0.86, "magnetic_order": "ferromagnetic", "kind_of_order_is_decided_in_this_method": false}, "notes_on_the_results": {"notes": ["Both edges belong to the majority spin.", "HSE06 with spin–orbit coupling isn't set up here for magnets. The change that the coupling makes in r²SCAN+rVV10 would leave a gap of 2.48 eV, but what it does to this partly filled shell there needn't hold in HSE06.", "The remaining notes are on the crystal's structure and ground state.", "The crystal's relaxation began in space group P-3m1 with 10 atoms in the primitive cell, and didn't keep that symmetry.", "The ground state's moments on plutonium are the spins alone, without the orbital moments that spin–orbit coupling brings. The real moments on plutonium, and their order, may be quite different, or they may vanish.", "The magnetic order is undecided, since the lowest states are too close to rank with confidence."]}, "run_times": {"this_property": ["HSE06 single point with band energies, 2 runs (10 atoms, 18 k-points, bands at 6 k-points, spin-polarised): 9.7 to 12 min each on 16 vCPUs (Intel Xeon).", "PBEsol+U single point, 3 runs (10 atoms, 6 k-points, spin-polarised): 27 s to 2.2 min each on 4 vCPUs (Intel Xeon), summing to 3.4 min.", "PBEsol+U search for the lowest filling of the orbitals (10 atoms, 6 k-points, spin-polarised, light settings): 3.0 min on 4 vCPUs (Intel Xeon).", "Together these used 6.1 vCPU-hours."]}}